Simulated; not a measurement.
{"formula": "Co2Al5", "space_group": "P6_3/mmc", "property": "core-level shift in X-ray photoemission", "of": {"line": "Co 2p", "reference": "CoTe₂, in space group 164"}, "method": {"name": "r²SCAN without spin–orbit coupling, with a core electron lifted to the Fermi level on one atom in a supercell of 56 atoms, and the valence electrons relaxed (ΔSCF). Our own script subtracts the reference crystal's result", "program": "VASP 6.6.1", "known_error": "In our tests on 43 lines of metals it missed the measured shifts by 0.3 eV on average, and Pd's and Pt's in intermetallics were about 0.6 too high."}, "notes": ["The sites of Co are numbered as the structure lists them, and a value without a site is the mean over its atoms.", "A positive shift is a higher binding energy than the reference's. The initial-state part is from the level's depth in the ground state, and the screening part is positive where the hole is screened less well than in the reference. Satellites, vibrations and surfaces are left out.", "The level's depth is from the crystal's own cell, and the screening part from two runs of the supercell with the same settings, with the hole and without. There the hole's atom is a species of its own, and the others may have softer PAW files.", "The reference was calculated at its structure as relaxed in r²SCAN+rVV10."], "values": {"binding_energy_from_the_fermi_level_eV": 778.28, "binding_energy_shift_eV": 0.22, "initial_state_part_eV": 0.19, "screening_part_eV": 0.03, "binding_energy_from_the_fermi_level_by_site_eV": {"Co1": 778.25, "Co2": 778.29}, "binding_energy_shift_by_site_eV": {"Co1": 0.19, "Co2": 0.23}, "initial_state_part_by_site_eV": {"Co1": 0.05, "Co2": 0.24}, "screening_part_by_site_eV": {"Co1": 0.15, "Co2": -0.01}, "counted_from": "the Fermi level", "reference_counted_from": "the Fermi level"}, "structure": {"cell": {"a": 7.613, "c": 7.52}, "sites": [["Co", "2c", "1/3", "2/3", 0.25], ["Co", "6h", 0.8731, 0.7462, 0.25], ["Al", "2a", 0, 0, 0], ["Al", "6h", 0.5318, 0.0636, 0.25], ["Al", "12k", 0.1938, 0.3876, 0.061]], "relaxed_in": "r²SCAN", "starting_structure": "a measured one from the Crystallography Open Database"}, "ground_state": {"method": "r²SCAN", "program": "our DFT code", "energy_above_hull_meV_per_atom": 0, "magnetic_order": "none"}, "run_times": {"this_property": ["VASP, r²SCAN ground state with its core levels, 2 runs: 1.9 min (3 atoms, 3,600 k-points) and 4.1 min (28 atoms, 7×7×7 k-mesh) on 16 vCPUs (AMD EPYC).", "VASP, r²SCAN ΔSCF core-level binding energy from a ground state and a core-hole run, 3 runs: from 8.8 min (56 atoms, 32 k-points) to 18 min (54 atoms, 25 k-points) on 16 vCPUs (AMD EPYC), summing to 42 min.", "Together these used 13 vCPU-hours.", "Its runs, timed or not, include those on its reference."]}}